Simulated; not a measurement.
{"formula": "AgBC4N4", "space_group": "P-43m", "property": "band gap under pressure", "method": {"name": "r²SCAN, from cells of slightly less and more volume with the shape and atoms relaxed, at 0 K", "program": "dft", "known_error": "In our tests of r²SCAN on nine mostly stiff crystals without moments, the gap's dE/d ln V was on average 1.0 eV from the measured one and its dE/dP 7 meV per GPa, though a soft crystal's error per GPa can be many times that."}, "notes": ["The remaining notes are on the crystal's structure and ground state.", "The gap in r²SCAN is typically 20 to 30% too narrow, by our tests."], "structure": {"cell": {"a": 5.744}, "sites": [["Ag", "1a", 0, 0, 0], ["B", "1b", 0.5, 0.5, 0.5], ["C", "4e", 0.3408, 0.3408, 0.3408], ["N", "4e", 0.2251, 0.2251, 0.2251]], "relaxed_in": "r²SCAN", "starting_structure": "a calculated one from the Materials Project"}, "values": {"gap_slope_with_pressure_meV_per_GPa": -51.0, "gap_slope_with_log_volume_eV": 1.87, "least_direct_gap_slope_with_log_volume_eV": 1.52, "hydrostatic_bulk_modulus_GPa": 36.7}, "ground_state": {"method": "r²SCAN", "program": "dft", "energy_above_hull_meV_per_atom": 585, "band_gap_eV": 4.62, "magnetic_order": "none"}, "notes_on_the_results": {"notes": ["With 2% less and more volume (steps of 0.02 in ln V), and the shape and atoms relaxed, the pressure changes by +0.79 and −0.68 GPa, which is a bulk modulus of 36.7 GPa.", "The r²SCAN gap changes by −34 meV when squeezed and by +41 meV when stretched, so dE/d ln V is 1.87 eV and dE/dP is −51.0 meV per GPa.", "The least direct gap changes by −27 meV when squeezed and by +34 meV when stretched, so its dE/d ln V is 1.52 eV and its dE/dP is −41.3 meV per GPa."]}, "run_times": {"this_property": ["r²SCAN relaxation in a fixed cell, 3 runs (10 atoms, 256 k-points): from 15 s (4 steps) to 19 s (2 steps) on 4 vCPUs (AMD EPYC), summing to 50 s.", "r²SCAN single point with band energies, 3 runs (10 atoms, 54 k-points, bands at 29 k-points): 6 to 13 s each on 4 vCPUs (AMD EPYC), summing to 26 s.", "Together these used 5.1 vCPU-minutes."]}}